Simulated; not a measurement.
{"formula": "SrCrO4", "space_group": "I4_1/a", "property": "point defect", "of": {"defect": "P on Cr's site"}, "method": {"name": "r²SCAN supercell at one k-point, searched from several starting structures in PBEsol, corrected for its size, and set against HSE06's band edges", "program": "VASP 6.6.1, with our DFT code for the band edges and the permittivity, and pydefect 0.10.1 for the correction", "known_error": "Twenty-four acceptors' levels were 0.26 eV from measured ones on average, and mostly too deep, and localised holes were up to 0.8 eV too deep; formation energies were 0.5 eV off for Schottky and Frenkel pairs, nearly all in halides, and a like calculation of neutral oxygen vacancies was 0.8 eV off."}, "notes": ["Charges from +1 to −1 were calculated, in a supercell of 60 atoms whose images lie 10.3 Å apart. There, at one mean-value k-point, away from Γ, VASP relaxed ten defect structures with PBEsol, and then, with r²SCAN, the best at each charge that the defect held. A relaxation stops, often at its first step in the second functional, once it is predicted to gain under 4 meV more in the first or 8 meV in the second, and that gain is counted. One that runs out of steps may have up to 50 meV left. The size correction (after Kumagai and Oba) uses a static permittivity of 8.1 to 12.0 by axis.", "Only the nearest neighbours are listed, so longer bonds may be left out. In such a compound of Cr, HSE06's gap may be too wide as well as too narrow, and the levels' depths err with it. The edges' error also passes into the formation energies of charged states, and of those with a shallow or localised carrier.", "The remaining notes are on the crystal's structure and ground state.", "In a chromate or an alkali metal's vanadate, the gap in r²SCAN can be too wide, as four were by 15 to 23% in our tests."], "caution": "Some of these results are doubtful; see the notes after them.", "structure": {"origin_choice": 2, "cell": {"a": 5.189, "c": 12.325}, "sites": [["Sr", "4a", 0, 0.25, 0.125], ["Cr", "4b", 0, 0.25, 0.625], ["O", "16f", 0.1067, 0.0101, 0.6995]], "relaxed_in": "r²SCAN", "starting_structure": "a calculated one from the Open Quantum Materials Database"}, "values": {"host_band_gap_eV": 3.85, "stable_charges": [0, -1], "further_charges_may_be_stable": true, "transition_levels": [{"charges": "0/-1", "above_valence_band_eV": 1.95, "below_conduction_band_eV": 1.9, "kind": "hole localised at the defect"}], "formation_energy_with_fermi_level_at_valence_band_top_eV": {"0": 1.31, "-1": 3.26}, "formation_energy_with_fermi_level_in_mid_gap_eV": 1.31, "growth_for_these_energies": {"favours_the_defect": "most", "chemical_potentials_from_elements_at_0_K_eV": {"P": -6.56, "Cr": -4.44}, "in_equilibrium_with": ["O₂ gas at 1000 K and 1 bar", "solid Cr₂O₃ from the Materials Project", "solid Sr₃(PO₄)₂ from the Materials Project"]}, "unpaired_electrons": {"0": 1, "-1": 0}, "capture_of_a_carrier": {"charge_before": 0, "captures": "electron", "zero_phonon_line_eV": 1.9, "relaxation_energy_eV": 1.09, "mean_phonon_energy_meV": 65, "huang_rhys_factor": 16.9, "classical_barrier_to_nonradiative_capture_eV": 0.15, "emission_peak_if_radiative_eV": 0.81, "emission_width_at_300_K_eV": 0.68}}, "ground_state": {"method": "r²SCAN", "program": "our DFT code", "energy_above_hull_meV_per_atom": 14, "magnetic_order": "none"}, "notes_on_the_results": {"notes": ["Aligned by the mean electrostatic potential, HSE06's valence-band top lies 0.68 eV below r²SCAN's, and its conduction-band bottom 0.47 eV above r²SCAN's, whose gap is 2.70 eV with the supercell's settings. Unless it is said below, a deep level stays put while those edges move, so its depth changes by that edge's shift.", "At the level (0/−1) the hole is localised on a pair of O that were 2.51 Å apart. Its energy is taken from the orbital that it empties, in the distorted cell with that orbital filled, since r²SCAN would spread it out, and moves with the valence-band top from r²SCAN to HSE06. It isn't known whether the defect can turn positive, since no starting structure put a second hole into the first one's distortion.", "At a charge of −1, it has 4 O at 1.55 Å, where Cr had 4 O at 1.64 Å. At a charge of 0 the defect has the localised hole. It is shared by two O, which close from 2.51 to 2.33 Å and hold 50% and 36% of its orbital.", "At a charge of 0 the defect can capture an electron from the conduction-band bottom, which frees 1.90 eV. The atoms then move, by 3.0 amu^½ Å in mass-weighted distance, and give 1.09 eV to phonons, so the emission peaks at 0.81 eV. Of that relaxation, 0.45 eV is the correction for the cell's size, mostly for the ions' polarisation beyond it. The motion and its forces are only those within the cell. By the forces that set off that motion, the phonons' mean energy is 65 meV, and so the Huang–Rhys factor is 17. That makes the band 0.62 eV wide at half its height in the cold, and 0.68 eV at 300 K. The two states' parabolas cross 0.15 eV up, which is the classical barrier to capture without light. Any error in HSE06's gap passes into these energies. Stiff modes rule the phonons' mean energy, so the Huang–Rhys factor is a lower bound. The electron is taken from its band's edge, though by this method it first traps itself in this crystal, by 0.63 eV, which would lower the zero-phonon line by as much. In our tests in GaN, this method's emission peaks were 0.15 to 0.9 eV too low.", "By this method a hole also traps itself in the perfect crystal, by 0.45 eV, so no more than the rest of its depth binds it to the defect.", "O₂ is taken as no richer than at 1000 K and 1 bar, and all else is at 0 K. With the Fermi level less than 0.59 eV below the conduction-band bottom its energy is below zero, so it would form until it had pushed the Fermi level back.", "The remaining notes are on the crystal's structure and ground state.", "The crystal lies 14 meV per atom above another structure of this formula, a measured one (COD 9014695) in space group P2_1/c."]}, "run_times": {"this_property": ["Our DFT code, r²SCAN single point (12 atoms, 75 k-points): 6 s on 4 vCPUs (Intel Xeon 6975P-C).", "Our DFT code, HSE06 single point with band energies (12 atoms, 75 k-points, bands at 2 k-points): 30 s on 16 vCPUs (Intel Xeon).", "Our DFT code, r²SCAN single point with band energies (12 atoms, 128 k-points, bands at 4 k-points): 11 s on 4 vCPUs (Intel Xeon).", "Our DFT code, r²SCAN DFPT Γ-point phonons, permittivity and Born charges with their ground state (12 atoms, 128 k-points, further k-points of its own for the field's response): 23 s on 16 vCPUs (AMD EPYC).", "pydefect, finite-size charge corrections, 15 runs: 2 to 3 s each on 4 vCPUs, summing to 36 s.", "Its runs, timed or not, include those on the perfect crystal, and any on an element, but not those behind its hull of competing phases."]}}